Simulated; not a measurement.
{"fragment": "SiCH3", "formula": "SiCH3", "covered_by": "Si*, 18 in the cell, or 16.1 a nm²", "face": "CoSi₂(111)", "about": "Part of a network of reactions for the thermal atomic layer deposition of CoSi2 on itself. The slab was cut from the crystal at rev-vdW-DF2's lattice (a = 5.349 Å), and is 10.7 Å thick, with its lowest 50% of atoms held and Si outermost. In rev-vdW-DF2 it had the lowest surface energy of 18 endings of 9 low-index faces that aren't polar, each in its smallest cell, at chemical potentials midway between those of the film's equilibria with its two neighbouring solids. In rev-vdW-DF2's tests of this slab with Cl, CO and an adatom, a finer k-mesh than the energies' moved an energy of adsorption by up to 0.02 eV (1.6%), a wider cell (where the site was the same) by 0.01 eV (1.2%), and more held layers by 0.09 eV (7.5%), where the percentages are of those energies' mean size.", "method": "Plane-wave PAW DFT in our DFT code. rev-vdW-DF2 made the structures and vibrations, from starts that learned potentials proposed, and r²SCAN+rVV10, optB88-vdW and RPBE are single points on those structures. optB88-vdW is close kin to rev-vdW-DF2, so their agreement shows little. RPBE has no dispersion, so it binds large fragments too weakly, to the slab and to each other. A star marks what is adsorbed. Energies are electronic, with no zero-point energy unless they say so. PET-MAD ran with D3 dispersion. The slab is Co36Si72, with its lowest 54 atoms held, in a cell of 1.12 nm² by 30 Å, with a dipole correction. Its k-mesh is 2×2 shifted for structures and 3×3 shifted for energies, which are extrapolated from a Gaussian smearing of 0.2 eV. Each energy had a search for lower electronic states. rev-vdW-DF2's also tested for a magnet, and the other methods have spin only where it found one. In a bond or a structure the slab's atoms are marked (s) and the layer's (l), and z is from the slab's highest atom under the layer alone. Atoms count as bonded within 1.22 times the sum of their covalent radii plus 0.1 Å, and hollows of different stacking aren't told apart. Wavenumbers are with the slab held still, so by the reduced mass the stretch of a bond to one of its atoms is too low, by up to about half where that atom is much the lighter. The layer is held still too, so the stretch of a heavy atom's bond to one of its light atoms can be several times too low. The layer serves as the surface. Its atoms stay near their places in the lowest arrangement found in which all touch the slab, and none of the slab's moves by over about 1.8 Å. Each energy is taken against that layer alone. Whatever the equation names is added to the whole layer. Whether such a layer would form, or last at a process's temperature, isn't tested here.", "the_layer_alone_in_rev-vdW-DF2": {"copies_by_their_bonds": {"Si to 1 Si": 9, "Si to 1 Co and 3 Si": 9}, "contacts_of_bonding_length_between_copies": {"Si–Si": 27}}, "known_errors": ["Against 9 binding energies of H, O and small molecules on Ru, Rh and Ir, derived from measurements, the mean absolute error was 0.33 eV (29% of the mean size) in rev-vdW-DF2, 0.49 (43%) in r²SCAN+rVV10, 0.33 (29%) in optB88-vdW and 0.29 (25%) in RPBE. In rev-vdW-DF2, all of them were too strong. RPBE's error is mostly that of NH₃ and two alkanes, which it binds too weakly or not at all. In rev-vdW-DF2, 7 differences between them of over 0.2 eV (0.61 on average) were 25% off, and 100% had the right sign. So rev-vdW-DF2 missed our pass mark (0.2 eV and 25%, with differences under 50% off and 85% right in sign). Trends between faces are barely tested. No measured case had a halogen, a precursor or a large ligand, or was on Mo or a compound.", "That check is of clean faces. Among spectators only two values were checked, water's binding among O on Ru and CO's barrier to burning among O on Rh (with 0.44 of a layer, against the measured 0.5), and the mean absolute error was 0.18 eV (20% of the mean size) in rev-vdW-DF2, 0.33 (37%) in r²SCAN+rVV10, 0.18 (21%) in optB88-vdW and 0.27 (30%) in RPBE. These are too few for a pass.", "A lower arrangement may exist. A fragment that is no step's reactant has seldom had such a start.", "Of 161 random states and tops on covered faces, a search twice as long from another seed found one lower by over 0.1 eV for 29 (18%), by 1.12 eV at most, and only a higher one for 25. It found one for 1 of the 2 that had none.", "In 14 random cases with no spin in the narrower cells, VASP's r²SCAN+rVV10 gave the saddles' heights over their two ends within 0.008 eV of this program's on average (1.0% of their mean size), and 0.04 eV at worst."], "search": "The learned potential PET-MAD relaxed 40 starts, and then 16 changes to the lowest. Another learned potential relaxed the lowest again, with more starts. DFT relaxed 3 of the proposed structures.", "reaction": "CH4(g) + SiH4(g) → SiCH3* + 2.5 H2(g)", "its_energy_eV": {"covered": {"rev-vdW-DF2": 0.26, "r²SCAN+rVV10": 0.13, "optB88-vdW": 0.34, "RPBE": 0.59, "range": "0.46 eV, 139% of their mean size (0.21 eV without RPBE)", "signs": "agree"}, "clean": {"rev-vdW-DF2": -0.54, "r²SCAN+rVV10": -0.83, "optB88-vdW": -0.32, "RPBE": -0.23}}, "rise_from_the_clean_face_eV": {"rev-vdW-DF2": 0.8, "r²SCAN+rVV10": 0.95, "optB88-vdW": 0.66, "RPBE": 0.82, "range": "0.29 eV, 36% of their mean size (0.29 eV without RPBE)", "signs": "agree"}, "in_rev-vdW-DF2": {"bonded": "Si to 4 Si", "bonded_on_the_clean_face": "Si to 3 Co and 4 Si", "bonds_to_the_slab_Å": {"Si5–Si(l)": [2.45, 2.45, 2.45, 2.67]}, "own_bonds_Å": {"C1–H2": 1.1, "C1–H3": 1.1, "C1–H4": 1.1, "C1–Si5": 1.89}, "bader_charge_e": 0.27, "bader_charges_e": {"C1": -0.72, "H2": 0.04, "H3": 0.04, "H4": 0.04, "Si5": 0.88}, "work_function_eV": {"the_layer_alone": 5.13, "with_it": 4.37}, "wavenumbers_cm-1": "94 98 129 214 239 240 674 726 726 1207 1390 1391 2940 3025 3026", "structure_Å": "C1 0.00 0.00 5.80; H2 0.00 -1.03 6.17; H3 -0.90 0.52 6.16; H4 0.89 0.52 6.17; Si5 0.01 0.00 3.91; Si(l) 0.01 0.00 1.24; Si(l) 0.01 2.04 2.56; Si(l) 1.78 -1.02 2.56; Si(l) -1.76 -1.03 2.56"}, "run_times": ["a search for a fragment's layers with the learned potential PET-MAD (134 atoms): 4,875 s on 16 vCPUs (AMD EPYC).", "anneals by molecular dynamics, and relaxations with a learned potential, and not DFT (126 atoms): 145 s on one shared H100.", "relaxations with a learned potential, and not DFT, 2 runs (126 to 131 atoms): 2 to 10 s each on one shared H100.", "rev-vdW-DF2 relaxation of a slab in our DFT code, 6 runs (126 to 131 atoms): 55 to 311 s each on 16 vCPUs (AMD EPYC, Intel Xeon).", "rev-vdW-DF2 single point on a slab in our DFT code, with a search for lower electronic states, 5 runs (126 to 131 atoms): 33 to 537 s each on 16 vCPUs (AMD EPYC, Intel Xeon).", "a search for a fragment's poses with the learned potential PET-MAD (131 atoms): 256 s on 16 vCPUs (AMD EPYC).", "r²SCAN+rVV10 single point on a slab in our DFT code, with a search for lower electronic states, 2 runs (126 to 131 atoms): 182 to 220 s each on 16 vCPUs (AMD EPYC).", "optB88-vdW single point on a slab in our DFT code, with a search for lower electronic states, 2 runs (126 to 131 atoms): 64 to 68 s each on 16 vCPUs (AMD EPYC).", "RPBE single point on a slab in our DFT code, with a search for lower electronic states, 2 runs (126 to 131 atoms): 55 to 60 s each on 16 vCPUs (AMD EPYC).", "rev-vdW-DF2 force constants of an adsorbate by finite differences in our DFT code (131 atoms): 927 s on 16 vCPUs (Intel Xeon)."]}